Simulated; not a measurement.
{"formula": "Fe3O2F4", "space_group": "C2", "property": "electric field gradients and quadrupole couplings", "method": {"name": "r²SCAN+U (U = 2.5 eV on Fe)", "program": "dft", "known_error": "In our tests on 74 crystals, none a known magnet or with a U, 83 quadrupole couplings lay typically 10% from the measured ones, but small ones can be far off, and in four salts with nearly degenerate d orbitals Fe's Mössbauer splittings were mostly 1.6 to 3 times too large."}, "notes": ["The gradients are for atoms at rest. Vzz is the tensor's principal value of largest size. A coupling is the size of eQVzz/h, for the isotope's tabulated quadrupole moment Q (Stone, IAEA, INDC(NDS)-0833, 2021). A site's number counts its element's sites in the structure's order.", "The gradients are those of the magnetic state, whose order, uneven filling of the orbitals or slight distortion can give a site a gradient or an asymmetry that the structure's symmetry forbids. Where it makes a site's atoms differ, the largest is given. An NQR line leaves out the hyperfine field of that order, which would split it.", "The remaining notes are on the crystal's structure and ground state.", "In our tests on five chlorides and bromides, the gap in r²SCAN with a U was up to 1.5 eV too narrow. We have tested no fluoride, whose gap may be several eV too narrow.", "r²SCAN+U can choose the wrong magnetic order, or give one to a crystal that really has none."], "caution": "Some of these results are doubtful; see the notes after them.", "structure": {"cell": {"a": 9.219, "b": 6.452, "c": 7.547, "beta": 114.46}, "sites": [["Fe", "2a", 0, 0, 0], ["Fe", "2b", 0, 0.0087, 0.5], ["Fe", "4c", 0.1554, 0.5023, 0.1595], ["Fe", "4c", 0.168, 0.4661, 0.6676], ["O", "2a", 0, 0.2938, 0], ["O", "2a", 0, 0.7016, 0], ["O", "4c", 0.1706, 0.172, 0.6661], ["F", "4c", 0.0686, 0.487, 0.3612], ["F", "4c", 0.0893, 0.9858, 0.2956], ["F", "4c", 0.1655, 0.7796, 0.6622], ["F", "4c", 0.2271, 0.9913, 0.0222]], "relaxed_in": "r²SCAN+U (U = 2.5 eV on Fe)", "starting_structure": "a calculated one from the Materials Project"}, "values": {"sites": {"Fe1": {"Vzz_1e21_V_per_m2": -13.5, "asymmetry": 0.16}, "Fe2": {"Vzz_1e21_V_per_m2": -10.0, "asymmetry": 0.27}, "Fe3": {"Vzz_1e21_V_per_m2": -9.24, "asymmetry": 0.42}, "Fe4": {"Vzz_1e21_V_per_m2": 11.8, "asymmetry": 0.11}, "O1": {"Vzz_1e21_V_per_m2": -5.1, "asymmetry": 0.39, "Vzz_axis": "at 90° to its shortest bond (to Fe)", "isotope": "17O", "quadrupole_coupling_size_MHz": 3.16, "highest_NQR_line_MHz": 0.921}, "O2": {"Vzz_1e21_V_per_m2": -5.03, "asymmetry": 0.45, "Vzz_axis": "at 89° to its shortest bond (to Fe)", "isotope": "17O", "quadrupole_coupling_size_MHz": 3.11, "highest_NQR_line_MHz": 0.9}, "O3": {"Vzz_1e21_V_per_m2": -4.37, "asymmetry": 0.14, "Vzz_axis": "at 88° to its shortest bond (to Fe)", "isotope": "17O", "quadrupole_coupling_size_MHz": 2.71, "highest_NQR_line_MHz": 0.808}, "F1": {"Vzz_1e21_V_per_m2": 7.43, "asymmetry": 0.86}, "F2": {"Vzz_1e21_V_per_m2": -8.12, "asymmetry": 0.99}, "F3": {"Vzz_1e21_V_per_m2": -7.24, "asymmetry": 0.4}, "F4": {"Vzz_1e21_V_per_m2": -8.18, "asymmetry": 0.94}}}, "ground_state": {"method": "r²SCAN+U", "program": "dft", "energy_above_hull_meV_per_atom": 36, "magnetic_order": "ferrimagnetic"}, "notes_on_the_results": {"notes": ["By Löwdin's projections, O1's p orbital along the axis of Vzz holds 1.80 electrons, and the two across it 1.70 each on average; O2's p orbital along the axis of Vzz holds 1.80 electrons, and the two across it 1.69 each on average; O3's p orbital along the axis of Vzz holds 1.80 electrons, and the two across it 1.71 each on average. These counts move charge from anions to cations, so they compare only between sites with like neighbours, and to about 0.03 electron. In our tests an imbalance of under 0.2 electron followed the gradient poorly.", "Where the asymmetry is near 1, Vzz's sign and axis say little.", "The remaining notes are on the crystal's structure and ground state.", "The electrons with a U may settle in several states, and this is the lowest that a search found in this cell."]}, "run_times": {"this_property": ["r²SCAN+U single point with electric field gradients (18 atoms, 196 k-points, spin-polarised): 78 s on 16 vCPUs (Intel Xeon).", "r²SCAN+U single point (18 atoms, 196 k-points, spin-polarised): 2.1 min on 16 vCPUs (Intel Xeon).", "Together these used 54 vCPU-minutes."]}}